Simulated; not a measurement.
{"formula": "C30H28Cl2N4O2Pt", "space_group": "P-1", "property": "relaxed structure and formation energy", "method": {"name": "r²SCAN+rVV10", "program": "dft", "known_error": "On molecular and organic crystals with hydrogen in our tests, none with a Hubbard U, it put 14 formation energies 0.1 eV per atom below their measured enthalpies, and made volumes 5% too small, on average. Its competing phases and elements may have used any of our builds. Put on one zero, their energies agreed within 0.13 meV per atom in nine of ten, but about one magnetic run in fifty ended in another state."}, "notes": ["The values with spin–orbit coupling rest on a further run, with no atom moved. All the others leave it out.", "The hull is built from a list of measured and predicted phases of these elements, in the same method. Most of those were relaxed by a learned potential and then loosely by DFT, which in a few left the potential's cell as it was.", "In our tests the cohesive energies of 22 transition metals missed by 0.4 eV per atom on average, and a compound carries its elements' errors in proportion.", "The formation energy leaves out zero-point energy, which matters with so much hydrogen.", "The cohesive energy is relative to free atoms, and not to free molecules.", "An organic compound can lie far above the hull and still keep, since its bonds change only over high barriers.", "The groups are judged by their atoms' distances, and leave out bonds to metals.", "A label such as N1 counts that element's sites, in the structure's order.", "The formation energy is relative to N₂ molecules, H₂ molecules, fcc Pt, graphite, O₂ molecules and Cl₂ molecules.", "Our list of phases has no other structure of this formula, so none was compared.", "In a crystal of molecules, the gap in r²SCAN+rVV10 was typically 35 to 45% narrower than by G₀W₀ in our tests.", "With spin–orbit coupling a gap in r²SCAN+rVV10 is usually too narrow, so it needn't be nearer the real one than the gap without."], "structure": {"cell": {"a": 8.742, "b": 8.989, "c": 10.055, "alpha": 64.59, "beta": 72.79, "gamma": 68.93}, "sites": [["N", "2i", 0.1693, 0.0075, 0.8151], ["N", "2i", 0.357, 0.1361, 0.6197], ["H", "2i", 0.0076, 0.8012, 0.6984], ["H", "2i", 0.0734, 0.7089, 0.9706], ["H", "2i", 0.114, 0.5967, 0.2852], ["H", "2i", 0.1307, 0.3925, 0.076], ["H", "2i", 0.1694, 0.2646, 0.7504], ["H", "2i", 0.2056, 0.0974, 0.4575], ["H", "2i", 0.2751, 0.5904, 0.6519], ["H", "2i", 0.3272, 0.4891, 0.445], ["H", "2i", 0.3746, 0.6538, 0.1711], ["H", "2i", 0.406, 0.2136, 1.0037], ["H", "2i", 0.3996, 0.8946, 0.3664], ["H", "2i", 0.4305, 0.3357, 0.2792], ["H", "2i", 0.4507, 0.285, 0.6674], ["H", "2i", 0.462, 0.0781, 0.8091], ["Pt", "1a", 0, 0, 0], ["C", "2i", 0.032, 0.7548, 0.6087], ["C", "2i", 0.058, 0.2421, 0.5975], ["C", "2i", 0.0879, 0.1862, 0.4802], ["C", "2i", 0.0922, 0.6422, 0.3752], ["C", "2i", 0.1819, 0.6379, 0.5817], ["C", "2i", 0.185, 0.1748, 0.6978], ["C", "2i", 0.1944, 0.6291, 0.9405], ["C", "2i", 0.2115, 0.5819, 0.465], ["C", "2i", 0.2264, 0.4525, 0.9986], ["C", "2i", 0.2875, 0.8907, 0.775], ["C", "2i", 0.3184, 0.7058, 0.8404], ["C", "2i", 0.3817, 0.3516, 0.958], ["C", "2i", 0.4747, 0.1497, 0.6882], ["C", "2i", 0.4743, 0.6038, 0.7988], ["C", "2i", 0.5052, 0.4273, 0.8583], ["O", "2i", 0.3944, 0.9518, 0.6517], ["Cl", "2i", 0.1982, 0.009, 0.1042]], "relaxed_in": "r²SCAN+rVV10", "before_relaxation": {"source": "a measured one from the Crystallography Open Database", "space_group": "P-1", "cell": {"a": 8.969, "b": 9.136, "c": 10.185, "alpha": 64.33, "beta": 72.53, "gamma": 67.74}, "sites": [["N", "2i", 0.1673, 0.0005, 0.8186], ["N", "2i", 0.3524, 0.1261, 0.6229], ["H", "2i", 0.0123, 0.7877, 0.687], ["H", "2i", 0.093, 0.6938, 0.9728], ["H", "2i", 0.1087, 0.6104, 0.2953], ["H", "2i", 0.1462, 0.4002, 0.0629], ["H", "2i", 0.1667, 0.2509, 0.7466], ["H", "2i", 0.1853, 0.1017, 0.4645], ["H", "2i", 0.2574, 0.5882, 0.6423], ["H", "2i", 0.305, 0.5011, 0.4473], ["H", "2i", 0.3967, 0.6467, 0.1687], ["H", "2i", 0.4008, 0.2308, 0.9932], ["H", "2i", 0.4183, 0.9116, 0.3543], ["H", "2i", 0.4478, 0.3526, 0.2641], ["H", "2i", 0.4521, 0.2499, 0.6805], ["H", "2i", 0.4564, 0.0628, 0.7979], ["Pt", "1a", 0, 0, 0], ["C", "2i", 0.032, 0.7514, 0.6073], ["C", "2i", 0.0573, 0.2354, 0.6], ["C", "2i", 0.0855, 0.1828, 0.4829], ["C", "2i", 0.088, 0.6472, 0.3749], ["C", "2i", 0.1771, 0.6335, 0.5808], ["C", "2i", 0.183, 0.1677, 0.7007], ["C", "2i", 0.1966, 0.6251, 0.9432], ["C", "2i", 0.2049, 0.582, 0.4656], ["C", "2i", 0.2285, 0.4511, 0.997], ["C", "2i", 0.2836, 0.885, 0.7795], ["C", "2i", 0.3167, 0.6997, 0.8453], ["C", "2i", 0.3794, 0.3506, 0.9554], ["C", "2i", 0.4705, 0.1323, 0.6925], ["C", "2i", 0.4698, 0.5974, 0.8028], ["C", "2i", 0.4996, 0.4233, 0.859], ["O", "2i", 0.3888, 0.9438, 0.6565], ["Cl", "2i", 0.1906, 0.0163, 0.0993]]}}, "values": {"formation_energy_eV_per_atom": -0.055, "energy_above_hull_meV_per_atom": 260, "cohesive_energy_eV_per_atom": 4.99, "band_gap_eV": 2.58, "gap_is_direct": false, "least_direct_gap_eV": 2.59, "density_g_per_cm3": 1.88, "volume_Å3_per_atom": 9.8, "magnetic_order": "none", "formation_energy_with_spin_orbit_eV_per_atom": -0.054, "band_gap_with_spin_orbit_eV": 2.37, "least_direct_gap_with_spin_orbit_eV": 2.39, "covalent_groups_of_non_metals_per_formula_unit": {"C15H14N2O": 2}, "dimensions_of_bonding": 0, "is_polar": false, "nearest_neighbours_Å": {"H–C": 1.08, "N–C": 1.29, "C–O": 1.35, "C–C": 1.39, "N–Pt": 2.0, "Pt–Cl": 2.31}, "neighbours": {"N1": "2 C at 1.29 and 1.48 Å (107° apart) and 1 Pt at 2.00 Å", "N2": "2 C at 1.46 and 1.47 Å and 1 O at 1.47 Å", "H1, H2, H3, H4, H5, H6, H7, H8, H9, H10, H11, H12, H13 and H14": "1 C at 1.08 to 1.10 Å", "Pt": "2 N at 2.00 Å (180° apart) and 2 Cl at 2.31 Å [PtN₂Cl₂ square]", "C1, C3, C4, C5, C7, C8, C9, C12, C14 and C15": "1 H at 1.08 to 1.09 Å and 2 C at 1.39 to 1.40 Å (C–C–C 120°)", "C2 and C11": "3 C at 1.39 to 1.51 Å", "C6": "1 H at 1.09 Å, 2 N at 1.47 and 1.48 Å and 1 C at 1.51 Å", "C10": "1 N at 1.29 Å, 1 O at 1.35 Å and 1 C at 1.45 Å", "C13": "3 H (2 at 1.09 and 1 at 1.10 Å) and 1 N at 1.46 Å", "O": "1 C at 1.35 Å and 1 N at 1.47 Å (C–O–N 107°)", "Cl": "1 Pt at 2.31 Å"}, "lowest_mixture_of_other_formulas": [{"formula": "C", "share_of_atoms": 0.41}, {"formula": "NH3·H2O", "space_group": "Pbca", "share_of_atoms": 0.209, "formation_energy_eV_per_atom": -0.675}, {"formula": "CH4", "space_group": "I-43m", "share_of_atoms": 0.187, "formation_energy_eV_per_atom": -0.258, "structure_is_from": "the Materials Project"}, {"formula": "NH4Cl", "space_group": "P-43m", "share_of_atoms": 0.179, "formation_energy_eV_per_atom": -0.706, "structure_is_from": "the Materials Project"}, {"formula": "Pt", "share_of_atoms": 0.015}], "energy_above_that_mixture_meV_per_atom": 260}, "measured": ["Measured at 120 K: a = 8.969 Å, b = 9.136 Å, c = 10.185 Å, α = 64.33°, β = 72.53° and γ = 67.74° (Inorganic Chemistry, 2001; COD 4319146). The relaxed volume is 4.4% smaller. In the measured cell, the relaxed fractional coordinates put every atom but H within 0.17 Å of its measured place, and every H within 0.29 Å. A measured place of H is often rough, above all where it was found with X-rays, which hardly see H and put it too near the atom that it is bonded to."], "notes_on_the_results": {"notes": ["DFT reaches this structure both by itself and after a learned potential has taken the relaxation's first steps. No distortion of lower symmetry was looked for, except any that an order of spins or orbitals brings, so the crystal may be unstable against one.", "The strongest bonds, judged by their lengths, form separate PtC₃₀O₂N₄H₂₈Cl₂ groups, and the shortest contact between those is H–H at 2.31 Å. Between atoms other than H it is O–O at 3.00 Å.", "No moments survive from a start with parallel spins.", "The band gap is indirect, from the zone-boundary point k = (0, 0, 0.5) to a point near k = (−0.12, 0.27, 0.02). The least direct gap lies at the zone-boundary point k = (0.5, 0, 0.5). Here k is in the reciprocal axes of the conventional cell."]}, "run_times": {"relaxation_and_ground_state": ["The learned potential PET-MAD, first guess at the structure, which DFT may not use (67 atoms): 29 s on 4 vCPUs (Intel Xeon).", "r²SCAN+rVV10 single point, 3 runs (67 atoms): from 10 s (12 k-points) to 23 s (18 k-points, spin-polarised) on 16 vCPUs, summing to 44 s.", "r²SCAN+rVV10 relaxation, 3 runs (67 atoms): from 36 s (12 k-points, 12 steps) to 60 s (80 k-points, 2 steps) on 16 vCPUs (Intel Xeon), summing to 2.5 min.", "r²SCAN+rVV10 single point with band energies, 2 runs (67 atoms, 18 k-points): 27 s (bands at 37 k-points) and 54 s (bands at 68 k-points) on 16 vCPUs (Intel Xeon).", "r²SCAN+rVV10+SOC single point with band energies, 2 runs (67 atoms, 12 k-points): 27 s (with a search for the band edges over many further k-points) and 54 s (bands at 13 k-points) on 16 vCPUs.", "Together these used 96 vCPU-minutes."]}}